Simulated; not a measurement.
{"material": "amorphous Hf₀.₉La₀.₁O₁.₉₅ on GaAs", "family": "amorphous insulators on silicon, germanium and other cubic channels", "design": {"channel": "GaAs", "host": "Hf", "guest": "La", "share": 0.1, "nitrogen": 0}, "what": "one periodic stack of amorphous Hf₀.₉La₀.₁O₁.₉₅ and GaAs(001), with two interfaces", "formula": "Ga48Hf38La4As40O94", "method": "A stack is periodic, with two abrupt interfaces on GaAs(001), and has no native oxide, interlayer, hydrogen or fixed charge. Both of the channel's faces end in Ga. The insulator has just enough extra anions to take the electrons of the faces' cut bonds. The insulator was melted and quenched between the faces by the learned potential PET-MAD, with every mass set to 25 u, under restraints that keep the channel whole, its back bonds free of anions, the anions apart and the film unpolarised. Then r²SCAN relaxed it for up to about eight steps at one k-point, with the channel's inner planes held, and lined up the two sides by the potentials at their atoms. The insulator's edges are medians over 6 cells of the glass alone, which PET-MAD quenched and r²SCAN relaxed. They are from PBE0 with 1/ε∞ of exact exchange, in one snapshot of PET-MAD's zero-point and 300 K vibrations. The channel's edges are HSE06's at r²SCAN's lattice, with the valence edge raised as spin–orbit coupling raises r²SCAN's. The code is our DFT code, but for the channel's lattice and spin–orbit shift and the glass's ε∞, which are VASP's.", "check_against_measurements": {"summary": "This method failed its check, against internal photoemission from one group on 12 channels and photoemission from seven groups on silicon. Between channels, a change in the insulator's conduction edge over the channel's valence edge was 0.68 eV off (root mean square), where 0.5 was allowed and predicting no change gives 0.70. A change of insulator was 0.69 eV off for electrons, against 0.64, and 0.87 for holes, against 0.92. Without silica, both were about twice as far off as predicting no change. Against internal photoemission, the conduction edges of insulators other than silica lay 0.5 eV too low on silicon, on average, and 0.5 eV too high on germanium. Barriers for holes were 0.7 eV too high on average, and Al₂O₃'s and HfO₂'s on silicon 0.9 to 2.3 eV too high. Nine of the alloy channels weren't compared, SiGe among them. The channel's gap, which the barrier for electrons subtracts, is unchecked, as are the density, the permittivity and the bonds.", "properties": {}}, "caveats": ["The potential feels no long-range field, and it sets where the ions near the interface end up, and so the interface's dipole. Melting eight pairs again in r²SCAN moved their mean barriers by up to 0.7 eV, and the standard errors leave that out.", "A stack has a gap if r²SCAN gives it over 0.3 eV at its one k-point. The others are averaged in, and the mean is unsound if they are the majority.", "By our own rule, a cell is partly crystallised if its cations' strongest Bragg peak is over half a perfect crystal's. Glassy ones have 0.15 to 0.4 of it, and some lie between.", "The hybrid's gaps of these glasses can miss those of real films by about 2 eV either way. Silica's is 9.9 eV against a measured 8.9 (Afanas'ev and Stesmans, 2000)."], "this_stack": {"electron_barrier_ev": 1.918, "hole_barrier_ev": 2.927, "r2scan_gap_at_one_k_point_ev": 1.712}, "mean_of_all_stacks": {"electron_barrier_ev": 1.984, "hole_barrier_ev": 2.861, "percent_with_a_gap": 100.0}, "partly_crystallised": false, "strongest_bragg_peak_of_the_cations": 0.303, "mean_atom_of_the_channel_faces": {"bonds_to_insulator_anions": 2.0, "bonds_to_insulator_cations": 0.0, "bonds_along_the_face": 0.0, "share_with_under_four_bonds": 0.0}, "largest_force_left_ev_angstrom": 0.123, "quench_ps": 13.8, "structure_from_learned_potential": {"lattice_angstrom": [[11.336, 0.0, 0.0], [0.0, 11.336, 0.0], [0.0, 0.0, 31.477]], "sites_fractional": [["Ga", 0.9926, 0.9899, 0.4489], ["Ga", 0.2582, 0.2945, 0.4455], ["Ga", 0.9731, 0.476, 0.4606], ["Ga", 0.2783, 0.7523, 0.4519], ["Ga", 0.4481, 0.99, 0.4608], ["Ga", 0.7758, 0.2644, 0.4516], ["Ga", 0.4979, 0.4883, 0.436], ["Ga", 0.7697, 0.7888, 0.4541], ["As", 0.1141, 0.3954, 0.4035], ["As", 0.3634, 0.1303, 0.4088], ["As", 0.1273, 0.8639, 0.4084], ["As", 0.3813, 0.633, 0.3992], ["As", 0.6418, 0.3711, 0.4014], ["As", 0.8753, 0.1229, 0.4047], ["As", 0.6134, 0.8883, 0.4127], ["As", 0.8707, 0.627, 0.4127], ["Ga", 0.0007, 0.2519, 0.3607], ["Ga", 0.2454, 0.9985, 0.3621], ["Ga", 0.9999, 0.7454, 0.3626], ["Ga", 0.2499, 0.5054, 0.3585], ["Ga", 0.5004, 0.246, 0.3613], ["Ga", 0.7449, 0.0004, 0.3619], ["Ga", 0.5095, 0.7603, 0.36], ["Ga", 0.7549, 0.5076, 0.3598], ["As", 0.125, 0.125, 0.3151], ["As", 0.375, 0.375, 0.3151], ["As", 0.125, 0.625, 0.3151], ["As", 0.375, 0.875, 0.3151], ["As", 0.625, 0.125, 0.3151], ["As", 0.875, 0.375, 0.3151], ["As", 0.625, 0.625, 0.3151], ["As", 0.875, 0.875, 0.3151], ["Ga", 0.0, 0.0, 0.2701], ["Ga", 0.25, 0.25, 0.2701], ["Ga", 0.0, 0.5, 0.2701], ["Ga", 0.25, 0.75, 0.2701], ["Ga", 0.5, 0.0, 0.2701], ["Ga", 0.75, 0.25, 0.2701], ["Ga", 0.5, 0.5, 0.2701], ["Ga", 0.75, 0.75, 0.2701], ["As", 0.125, 0.375, 0.2251], ["As", 0.375, 0.125, 0.2251], ["As", 0.125, 0.875, 0.2251], ["As", 0.375, 0.625, 0.2251], ["As", 0.625, 0.375, 0.2251], ["As", 0.875, 0.125, 0.2251], ["As", 0.625, 0.875, 0.2251], ["As", 0.875, 0.625, 0.2251], ["Ga", 0.0, 0.25, 0.1801], ["Ga", 0.25, 0.0, 0.1801], ["Ga", 0.0, 0.75, 0.1801], ["Ga", 0.25, 0.5, 0.1801], ["Ga", 0.5, 0.25, 0.1801], ["Ga", 0.75, 0.0, 0.1801], ["Ga", 0.5, 0.75, 0.1801], ["Ga", 0.75, 0.5, 0.1801], ["As", 0.125, 0.125, 0.1351], ["As", 0.375, 0.375, 0.1351], ["As", 0.125, 0.625, 0.1351], ["As", 0.375, 0.875, 0.1351], ["As", 0.625, 0.125, 0.1351], ["As", 0.875, 0.375, 0.1351], ["As", 0.625, 0.625, 0.1351], ["As", 0.875, 0.875, 0.1351], ["Ga", 0.9948, 0.0051, 0.09], ["Ga", 0.2556, 0.2494, 0.0885], ["Ga", 0.0034, 0.4897, 0.0888], ["Ga", 0.2545, 0.7514, 0.0918], ["Ga", 0.5079, 0.9896, 0.088], ["Ga", 0.7585, 0.2461, 0.0883], ["Ga", 0.5081, 0.4914, 0.0888], ["Ga", 0.7565, 0.7424, 0.0884], ["As", 0.1375, 0.3788, 0.0391], ["As", 0.3788, 0.1153, 0.0453], ["As", 0.1234, 0.878, 0.0504], ["As", 0.3967, 0.6374, 0.0481], ["As", 0.6349, 0.3593, 0.0408], ["As", 0.8823, 0.1286, 0.0372], ["As", 0.6429, 0.8653, 0.0382], ["As", 0.8659, 0.5972, 0.0438], ["Ga", 0.0407, 0.2303, 0.9924], ["Ga", 0.2404, 0.0017, 0.0025], ["Ga", 0.0049, 0.7314, 0.0145], ["Ga", 0.2448, 0.5489, 0.0059], ["Ga", 0.517, 0.2157, 0.9989], ["Ga", 0.7487, 0.0069, 0.9897], ["Ga", 0.5397, 0.7189, 0.9909], ["Ga", 0.7392, 0.4842, 0.9869], ["O", 0.7352, 0.6294, 0.7497], ["O", 0.1436, 0.1665, 0.5674], ["Hf", 0.4587, 0.4767, 0.9377], ["Hf", 0.504, 0.7722, 0.6976], ["O", 0.1205, 0.7203, 0.8248], ["O", 0.228, 0.7532, 0.5793], ["O", 0.8699, 0.9085, 0.4771], ["O", 0.661, 0.2504, 0.4907], ["Hf", 0.7865, 0.7984, 0.7444], ["O", 0.4757, 0.4068, 0.8803], ["O", 0.7442, 0.4995, 0.5479], ["La", 0.1373, 0.1085, 0.8998], ["O", 0.5165, 0.7956, 0.9406], ["O", 0.821, 0.5855, 0.6288], ["O", 0.0216, 0.5983, 0.5951], ["O", 0.2433, 0.0099, 0.6156], ["O", 0.922, 0.7749, 0.7795], ["O", 0.293, 0.4428, 0.7221], ["O", 0.9022, 0.7955, 0.9764], ["O", 0.8375, 0.9682, 0.7197], ["Hf", 0.9641, 0.835, 0.9211], ["O", 0.1183, 0.9046, 0.9306], ["Hf", 0.8932, 0.4757, 0.5778], ["O", 0.2648, 0.2154, 0.8472], ["Hf", 0.9817, 0.7154, 0.6457], ["O", 0.9435, 0.1879, 0.7256], ["O", 0.7389, 0.1091, 0.6509], ["O", 0.9189, 0.3232, 0.474], ["O", 0.8325, 0.9892, 0.9382], ["O", 0.7362, 0.7498, 0.5108], ["O", 0.6269, 0.9688, 0.8824], ["O", 0.2273, 0.4551, 0.8935], ["Hf", 0.8647, 0.8904, 0.5442], ["Hf", 0.1773, 0.466, 0.6789], ["O", 0.2069, 0.9429, 0.8303], ["O", 0.7015, 0.17, 0.7527], ["O", 0.6247, 0.6615, 0.6708], ["O", 0.0599, 0.6879, 0.9102], ["O", 0.809, 0.4283, 0.9389], ["O", 0.4472, 0.5977, 0.5608], ["O", 0.5197, 0.0933, 0.6804], ["O", 0.2386, 0.636, 0.4918], ["O", 0.1235, 0.8867, 0.7471], ["O", 0.835, 0.3565, 0.6294], ["Hf", 0.1593, 0.1578, 0.6312], ["Hf", 0.3306, 0.6306, 0.6053], ["O", 0.8448, 0.7518, 0.6844], ["O", 0.7968, 0.4132, 0.7106], ["Hf", 0.492, 0.965, 0.9284], ["O", 0.4312, 0.8972, 0.8143], ["O", 0.4442, 0.3309, 0.9667], ["Hf", 0.5489, 0.2109, 0.5346], ["O", 0.99, 0.5326, 0.5164], ["O", 0.9363, 0.9149, 0.8636], ["Hf", 0.1198, 0.5723, 0.8655], ["Hf", 0.8616, 0.1569, 0.7824], ["O", 0.4991, 0.6375, 0.7413], ["Hf", 0.4308, 0.3268, 0.6214], ["O", 0.38, 0.3956, 0.4623], ["O", 0.3182, 0.2277, 0.6569], ["Hf", 0.7215, 0.7785, 0.6285], ["O", 0.5222, 0.1134, 0.8199], ["Hf", 0.0521, 0.2265, 0.518], ["O", 0.4391, 0.4045, 0.7968], ["O", 0.8383, 0.3132, 0.8073], ["O", 0.3205, 0.4681, 0.6345], ["O", 0.0647, 0.86, 0.6709], ["Hf", 0.2347, 0.7619, 0.9397], ["Hf", 0.6295, 0.6218, 0.5347], ["O", 0.3608, 0.9028, 0.7045], ["Hf", 0.348, 0.0829, 0.7016], ["O", 0.3685, 0.7135, 0.6625], ["O", 0.034, 0.8182, 0.5341], ["Hf", 0.8521, 0.1771, 0.5983], ["O", 0.5868, 0.0795, 0.9685], ["O", 0.3425, 0.8779, 0.4818], ["Hf", 0.9402, 0.318, 0.6832], ["Hf", 0.6034, 0.9499, 0.8191], ["O", 0.618, 0.8991, 0.7419], ["Hf", 0.805, 0.064, 0.8808], ["O", 0.6229, 0.7025, 0.5882], ["O", 0.8898, 0.8049, 0.6017], ["O", 0.977, 0.4689, 0.8594], ["O", 0.4797, 0.1622, 0.5966], ["O", 0.6903, 0.4994, 0.8182], ["O", 0.5188, 0.5575, 0.4889], ["Hf", 0.603, 0.6351, 0.7964], ["La", 0.6179, 0.3058, 0.8253], ["O", 0.977, 0.1421, 0.6439], ["Hf", 0.0199, 0.0079, 0.715], ["O", 0.7643, 0.0378, 0.8178], ["O", 0.9968, 0.0367, 0.7809], ["Hf", 0.6754, 0.0508, 0.7098], ["O", 0.1542, 0.1182, 0.9742], ["O", 0.1661, 0.0877, 0.6939], ["O", 0.2855, 0.7208, 0.8825], ["O", 0.1455, 0.6732, 0.9886], ["O", 0.9358, 0.3031, 0.5613], ["O", 0.7072, 0.926, 0.5843], ["Hf", 0.3005, 0.7726, 0.822], ["Hf", 0.6049, 0.0475, 0.6169], ["La", 0.2082, 0.9575, 0.5496], ["O", 0.3722, 0.0332, 0.8905], ["O", 0.4709, 0.0736, 0.5103], ["O", 0.2726, 0.7067, 0.7567], ["O", 0.328, 0.9042, 0.9655], ["O", 0.3308, 0.5881, 0.9549], ["O", 0.0277, 0.4442, 0.7156], ["Hf", 0.3495, 0.0667, 0.8229], ["O", 0.951, 0.1604, 0.8662], ["Hf", 0.2156, 0.7932, 0.7036], ["O", 0.9129, 0.0539, 0.5569], ["Hf", 0.7066, 0.4965, 0.6659], ["O", 0.3415, 0.1131, 0.7611], ["Hf", 0.3538, 0.541, 0.7674], ["La", 0.8768, 0.4972, 0.7782], ["Hf", 0.3555, 0.4897, 0.5189], ["O", 0.2306, 0.5247, 0.5622], ["O", 0.434, 0.6481, 0.8193], ["O", 0.6792, 0.7871, 0.8096], ["O", 0.1405, 0.6419, 0.6721], ["Hf", 0.8932, 0.3361, 0.8948], ["O", 0.5959, 0.5664, 0.9674], ["O", 0.0945, 0.3366, 0.6469], ["O", 0.2265, 0.5048, 0.8134], ["Hf", 0.04, 0.879, 0.8095], ["O", 0.6878, 0.1623, 0.5723], ["O", 0.0787, 0.0731, 0.4887], ["O", 0.439, 0.3534, 0.5538], ["Hf", 0.1115, 0.6539, 0.5405], ["O", 0.1869, 0.3185, 0.4982], ["O", 0.0091, 0.2692, 0.9361], ["O", 0.5742, 0.398, 0.6449], ["O", 0.742, 0.2307, 0.8857], ["Hf", 0.3222, 0.3817, 0.8477], ["O", 0.6043, 0.891, 0.6577]]}, "structure_after_r2scan": {"lattice_angstrom": [[11.336, 0.0, 0.0], [0.0, 11.336, 0.0], [0.0, 0.0, 31.477]], "sites_fractional": [["Ga", 0.9843, 0.9894, 0.4486], ["Ga", 0.255, 0.2894, 0.4439], ["Ga", 0.968, 0.4744, 0.4589], ["Ga", 0.2696, 0.7473, 0.4516], ["Ga", 0.4424, 0.9811, 0.4592], ["Ga", 0.771, 0.2642, 0.451], ["Ga", 0.4928, 0.485, 0.4346], ["Ga", 0.7628, 0.7843, 0.4528], ["As", 0.1106, 0.3925, 0.4029], ["As", 0.3611, 0.1258, 0.4081], ["As", 0.1221, 0.864, 0.4088], ["As", 0.3765, 0.6312, 0.3989], ["As", 0.6399, 0.3713, 0.4008], ["As", 0.8701, 0.122, 0.4042], ["As", 0.6087, 0.8847, 0.4117], ["As", 0.8679, 0.6261, 0.4121], ["Ga", 0.998, 0.2493, 0.3603], ["Ga", 0.2431, 0.9961, 0.3618], ["Ga", 0.9981, 0.7446, 0.3622], ["Ga", 0.2474, 0.5027, 0.3583], ["Ga", 0.4986, 0.2443, 0.3614], ["Ga", 0.742, 0.9975, 0.3615], ["Ga", 0.5065, 0.7571, 0.3595], ["Ga", 0.754, 0.5065, 0.3592], ["As", 0.125, 0.125, 0.3151], ["As", 0.375, 0.375, 0.3151], ["As", 0.125, 0.625, 0.3151], ["As", 0.375, 0.875, 0.3151], ["As", 0.625, 0.125, 0.3151], ["As", 0.875, 0.375, 0.3151], ["As", 0.625, 0.625, 0.3151], ["As", 0.875, 0.875, 0.3151], ["Ga", 0.0, 0.0, 0.2701], ["Ga", 0.25, 0.25, 0.2701], ["Ga", 0.0, 0.5, 0.2701], ["Ga", 0.25, 0.75, 0.2701], ["Ga", 0.5, 0.0, 0.2701], ["Ga", 0.75, 0.25, 0.2701], ["Ga", 0.5, 0.5, 0.2701], ["Ga", 0.75, 0.75, 0.2701], ["As", 0.125, 0.375, 0.2251], ["As", 0.375, 0.125, 0.2251], ["As", 0.125, 0.875, 0.2251], ["As", 0.375, 0.625, 0.2251], ["As", 0.625, 0.375, 0.2251], ["As", 0.875, 0.125, 0.2251], ["As", 0.625, 0.875, 0.2251], ["As", 0.875, 0.625, 0.2251], ["Ga", 0.0, 0.25, 0.1801], ["Ga", 0.25, 0.0, 0.1801], ["Ga", 0.0, 0.75, 0.1801], ["Ga", 0.25, 0.5, 0.1801], ["Ga", 0.5, 0.25, 0.1801], ["Ga", 0.75, 0.0, 0.1801], ["Ga", 0.5, 0.75, 0.1801], ["Ga", 0.75, 0.5, 0.1801], ["As", 0.125, 0.125, 0.1351], ["As", 0.375, 0.375, 0.1351], ["As", 0.125, 0.625, 0.1351], ["As", 0.375, 0.875, 0.1351], ["As", 0.625, 0.125, 0.1351], ["As", 0.875, 0.375, 0.1351], ["As", 0.625, 0.625, 0.1351], ["As", 0.875, 0.875, 0.1351], ["Ga", 0.9955, 0.0067, 0.0921], ["Ga", 0.2505, 0.2529, 0.0905], ["Ga", 0.9983, 0.4937, 0.0889], ["Ga", 0.2548, 0.7509, 0.0928], ["Ga", 0.5095, 0.9912, 0.088], ["Ga", 0.7552, 0.2449, 0.0868], ["Ga", 0.5077, 0.4911, 0.089], ["Ga", 0.7524, 0.744, 0.0881], ["As", 0.1359, 0.3839, 0.0418], ["As", 0.3716, 0.1173, 0.0496], ["As", 0.1218, 0.8768, 0.0534], ["As", 0.3961, 0.6389, 0.0494], ["As", 0.6224, 0.3565, 0.0398], ["As", 0.8877, 0.1229, 0.0384], ["As", 0.6381, 0.8636, 0.0366], ["As", 0.8559, 0.5969, 0.0432], ["Ga", 0.0446, 0.232, 0.9974], ["Ga", 0.2381, 0.0011, 0.007], ["Ga", 0.9995, 0.7334, 0.0186], ["Ga", 0.2391, 0.5558, 0.0085], ["Ga", 0.4839, 0.2266, 0.9982], ["Ga", 0.8044, 0.9555, 0.9953], ["Ga", 0.5253, 0.7133, 0.9889], ["Ga", 0.7169, 0.4823, 0.9854], ["O", 0.7273, 0.6229, 0.7504], ["O", 0.1375, 0.1686, 0.5655], ["Hf", 0.426, 0.4769, 0.934], ["Hf", 0.4953, 0.7597, 0.6949], ["O", 0.1122, 0.7143, 0.8255], ["O", 0.2159, 0.7454, 0.5781], ["O", 0.861, 0.9051, 0.4756], ["O", 0.656, 0.2528, 0.49], ["Hf", 0.7768, 0.7908, 0.7432], ["O", 0.4741, 0.3875, 0.8812], ["O", 0.7324, 0.4921, 0.5459], ["La", 0.1467, 0.1094, 0.9047], ["O", 0.5056, 0.8002, 0.9417], ["O", 0.8092, 0.579, 0.6262], ["O", 0.0114, 0.5903, 0.5944], ["O", 0.2204, 0.9993, 0.6136], ["O", 0.9134, 0.7694, 0.7785], ["O", 0.2781, 0.4395, 0.7234], ["O", 0.9037, 0.8207, 0.9815], ["O", 0.8256, 0.9634, 0.7196], ["Hf", 0.9577, 0.8348, 0.9198], ["O", 0.1072, 0.9068, 0.9302], ["Hf", 0.8825, 0.4694, 0.575], ["O", 0.2587, 0.2143, 0.8453], ["Hf", 0.9698, 0.7083, 0.6445], ["O", 0.9346, 0.1801, 0.7212], ["O", 0.7273, 0.0921, 0.6464], ["O", 0.9173, 0.3207, 0.4721], ["O", 0.8324, 0.9845, 0.9371], ["O", 0.7256, 0.7417, 0.5089], ["O", 0.6169, 0.9704, 0.8857], ["O", 0.2547, 0.4665, 0.896], ["Hf", 0.8515, 0.8809, 0.5424], ["Hf", 0.166, 0.4596, 0.6787], ["O", 0.1996, 0.9374, 0.8258], ["O", 0.6786, 0.1501, 0.7473], ["O", 0.6143, 0.6473, 0.669], ["O", 0.0521, 0.6858, 0.9121], ["O", 0.805, 0.4325, 0.9411], ["O", 0.4342, 0.5876, 0.5593], ["O", 0.5048, 0.0799, 0.6752], ["O", 0.2252, 0.6292, 0.4902], ["O", 0.1128, 0.8792, 0.7458], ["O", 0.8211, 0.3504, 0.6268], ["Hf", 0.1454, 0.1518, 0.6289], ["Hf", 0.3183, 0.6202, 0.6034], ["O", 0.8324, 0.7447, 0.6829], ["O", 0.783, 0.4066, 0.7075], ["Hf", 0.4721, 0.9705, 0.9286], ["O", 0.4259, 0.8963, 0.8164], ["O", 0.404, 0.3481, 0.9708], ["Hf", 0.5401, 0.2071, 0.5316], ["O", 0.978, 0.5257, 0.5158], ["O", 0.9314, 0.9113, 0.8628], ["Hf", 0.1245, 0.5737, 0.8672], ["Hf", 0.8392, 0.1439, 0.7738], ["O", 0.4915, 0.6311, 0.7416], ["Hf", 0.416, 0.3173, 0.6178], ["O", 0.3785, 0.3871, 0.4597], ["O", 0.3053, 0.2174, 0.6538], ["Hf", 0.7102, 0.7659, 0.6257], ["O", 0.511, 0.1139, 0.8219], ["Hf", 0.0498, 0.2324, 0.5159], ["O", 0.4365, 0.4045, 0.7967], ["O", 0.8275, 0.2994, 0.8002], ["O", 0.3065, 0.4589, 0.6339], ["O", 0.053, 0.8523, 0.6699], ["Hf", 0.2268, 0.7633, 0.9413], ["Hf", 0.6171, 0.614, 0.5326], ["O", 0.3486, 0.8936, 0.702], ["Hf", 0.3359, 0.073, 0.6985], ["O", 0.3544, 0.7009, 0.6615], ["O", 0.0224, 0.8099, 0.5324], ["Hf", 0.8406, 0.168, 0.5949], ["O", 0.5224, 0.1019, 0.9636], ["O", 0.3353, 0.8725, 0.4814], ["Hf", 0.9281, 0.3117, 0.6802], ["Hf", 0.5962, 0.9529, 0.825], ["O", 0.6069, 0.8768, 0.7343], ["Hf", 0.8106, 0.0692, 0.8817], ["O", 0.6092, 0.6888, 0.5868], ["O", 0.8788, 0.7968, 0.6002], ["O", 0.9871, 0.4614, 0.8643], ["O", 0.4688, 0.1546, 0.5931], ["O", 0.6847, 0.4977, 0.8196], ["O", 0.5045, 0.5536, 0.4876], ["Hf", 0.5967, 0.6331, 0.7969], ["La", 0.618, 0.3023, 0.8296], ["O", 0.9644, 0.1394, 0.6406], ["Hf", 0.0104, 0.9977, 0.7132], ["O", 0.7542, 0.0449, 0.8204], ["O", 0.9799, 0.0288, 0.7792], ["Hf", 0.658, 0.0311, 0.704], ["O", 0.1543, 0.1188, 0.9789], ["O", 0.1543, 0.0798, 0.6921], ["O", 0.2739, 0.7218, 0.8829], ["O", 0.1345, 0.6758, 0.9906], ["O", 0.9265, 0.2961, 0.5593], ["O", 0.6947, 0.9116, 0.58], ["Hf", 0.2946, 0.7717, 0.8219], ["Hf", 0.5921, 0.0354, 0.6116], ["La", 0.1893, 0.9511, 0.5472], ["O", 0.3486, 0.0293, 0.8892], ["O", 0.471, 0.0672, 0.5072], ["O", 0.2649, 0.7033, 0.7572], ["O", 0.315, 0.9064, 0.9667], ["O", 0.3219, 0.607, 0.9579], ["O", 0.0131, 0.4372, 0.7146], ["Hf", 0.339, 0.0641, 0.8203], ["O", 0.9588, 0.1611, 0.8758], ["Hf", 0.2057, 0.7836, 0.7027], ["O", 0.9041, 0.0415, 0.5569], ["Hf", 0.6943, 0.4825, 0.6611], ["O", 0.3364, 0.1046, 0.7581], ["Hf", 0.3469, 0.5383, 0.767], ["La", 0.8669, 0.487, 0.7748], ["Hf", 0.3413, 0.48, 0.5162], ["O", 0.2182, 0.5162, 0.561], ["O", 0.4273, 0.6468, 0.8198], ["O", 0.668, 0.79, 0.8083], ["O", 0.1257, 0.6337, 0.6728], ["Hf", 0.9, 0.3379, 0.9011], ["O", 0.5744, 0.5607, 0.9648], ["O", 0.0841, 0.3305, 0.6466], ["O", 0.2231, 0.5014, 0.8149], ["Hf", 0.0315, 0.874, 0.8079], ["O", 0.6773, 0.1507, 0.5687], ["O", 0.0697, 0.0768, 0.4877], ["O", 0.4261, 0.3463, 0.5516], ["Hf", 0.1009, 0.6471, 0.5397], ["O", 0.1885, 0.3249, 0.4979], ["O", 0.0171, 0.2837, 0.9428], ["O", 0.5604, 0.3846, 0.641], ["O", 0.7477, 0.2349, 0.8874], ["Hf", 0.3237, 0.3765, 0.8459], ["O", 0.59, 0.8788, 0.6529]]}, "definitions": "The barrier for holes is the channel's valence edge less the insulator's, and that for electrons is the insulator's conduction edge less the channel's. By our own rule, the glass's valence edge passes over one filled level for every 20 anions, which in oxides usually puts it 0.2 to 0.7 eV under the highest, and with nitrogen can put it further. Its conduction edge passes over up to as many empty levels that are spread over fewer than ten atoms.", "run_times": ["r²SCAN and HSE06 on the channel's crystal in our DFT code (8 atoms): 46 s on 16 vCPUs (Intel Xeon).", "melt, quench and vibrations of the glass with PET-MAD, 6 runs (106 atoms): 1,339 to 1,938 s each on 4 vCPUs (AMD EPYC).", "r²SCAN relaxation of the glass in our DFT code, 6 runs (106 atoms): 173 to 441 s each on 16 vCPUs (AMD EPYC, Intel Xeon).", "levels of the glass in our DFT code, once with HSE06 and twice with dielectric-dependent PBE0, 6 runs (106 atoms): 516 to 2,639 s each on 16 vCPUs (AMD EPYC, Intel Xeon).", "melt and quench of the insulator on the channel with PET-MAD, 10 runs (224 atoms): 978 to 1,154 s each on 16 vCPUs (AMD EPYC, Intel Xeon).", "r²SCAN relaxation of the stack in our DFT code, 10 runs (224 atoms): 276 to 639 s each on 16 vCPUs (AMD EPYC, Intel Xeon)."]}